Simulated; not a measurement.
{"film": "amorphous In–Ga oxide (In:Ga = 3:1)", "defect": "an added O₂ molecule", "series": "O₂ molecules in amorphous In–Ga oxide (In:Ga = 3:1), from site to site", "method": "Plane-wave PAW DFT in our DFT code, at the one k-point (¼, ¼, ¼) and at the film's own fixed lattice. r²SCAN found the structures, with the middle of a smooth cutoff at 330 eV in the searches and then at 540 eV. HSE06, DD-PBE0 and HISS are single points at those structures, at 510 eV. DD-PBE0 has 1/ε∞ = 0.255 of exact exchange, by the film's calculated ε∞, and HISS is a double range-separated hybrid. An even number of electrons was relaxed without spin, and then tested for a lower magnetic state in r²SCAN, but not in the hybrids. \"HSE06, relaxed\" is no single point, but has each structure converged again in HSE06. At each charge DFT relaxed starting structures about the site. Where a first round of those gave a form of the wanted sort, with an even number of electrons, a learned potential proposed more. The lowest form of that sort was taken, which needn't be the lowest in the cell. Where hops were searched, it then settled, step by step, into any lower minimum that it reaches with its charge kept, either over less than 0.2 eV or, if that minimum is no hop away, by a way no higher than its lowest hop. The film wasn't annealed about it. The two added O stay bonded: as a molecule at 0, a superoxide at −1 and a peroxide at −2. Unlike other even forms, the molecule was relaxed with spin, as a triplet, and has to keep at least 1.4 of its spin of 2 on its own atoms. Two separate added O may lie lower, and so may the charge −4, as two oxide ions. The first starts lay within about 3.5 Å of the chosen O, and were followed wherever they relaxed to. No dispersion correction was added, which would lower a molecule's energy in the film. Its turning and rattling are treated as harmonic vibrations, which is crude in a wide void. A hop moves the defect by over 1.5 Å, or changes which anions are bonded to each other. It keeps its charge all the way, and in r²SCAN has a barrier back of at least 0.15 eV. Ways on which the charge leaves for a band weren't aimed at, and don't count. A hop may only cross the void that it's in, and leaving that can take several times as much, so the lowest doesn't show how mobile it is. It starts beside its cell's widest void, so the barriers to leaving that are probably higher than those between narrower places. Only the triplet's moves to other voids were aimed at, and at most sites only to those in which the molecule has at least 1.6 of its spin. That shuts out narrow voids, and any where it shares its spin with the film's O. A way counts if it keeps 1.4 at every minimum, though it may have less at a saddle. Splitting, or bonding to the film's O as a singlet, may be easier. A hop's barrier is r²SCAN's highest saddle over the start, with no zero-point energy or correction for images. Where it has several, those within 0.1 eV of that one were tested too, and some lower ones, as where its prefactor is large. Its rate adds the waiting time over any of them that lengthens the wait by a quarter or more in some method. An untested one may still be the slowest. A rate is along that one way, and counts no time in any minimum but the start. A hop's end may fall further. A single hop may be undone, so these aren't the activation energies of diffusion. Climbing-image nudged elastic bands (NEBs) ran towards the likeliest neighbouring minima. A saddle was sought at each hump, and any that converged was relaxed down both sides, until saddles, or NEBs with no hump, joined the two ends, or a few rounds had run. The lowest hops found are given, with each sort of end in turn. Rates are from harmonic transition-state theory with quantum modes and no thermal expansion, times Skodje and Truhlar's tunnelling factor for a parabolic barrier. A prefactor is one saddle's rate divided by exp(−barrier/kT), so it includes the zero-point energy, which the barrier leaves out. Every method's rate has r²SCAN's prefactor, in which any other mode within 15 cm⁻¹ of zero counts as 15. The modes are the whole cell's, at the lower cutoff. Structures and charges are r²SCAN's. A way that was still unjoined after a few rounds of NEBs was dropped, unless those put it under every joined hop, in which case more were run. In, Ga and Zn count as bonded to O, F or N within 2.65, 2.35 and 2.5 Å, and to Cl within 0.35 more. Two anions are bonded within 2.1 Å, or 2.3 with Cl. A metal's count of O leaves out an added O₂. Its bond to O is broken or made if it passes that length by 0.15 Å on both sides.", "film's_making": "The film is modelled by 8 cubic, periodic and stoichiometric cells of 180 atoms, with no surface and no hydrogen of their own. A learned potential cooled each from a melt, at 10 K/ps from 1,900 to 700 K, at no pressure. r²SCAN relaxed the cells to zero pressure, though a cube keeps a shear stress of about 1 GPa, and aged them: it put a vacancy (neutral, and +2) or a proton at each O, or a hydride beside each metal atom, relaxed, undid that and relaxed again, and kept any form that was over 0.04 eV lower with no O–O or metal–metal bond. A wider search can still find lower ones. A sputtered or ALD film isn't made so, and its structure may differ.", "known_errors": "At 14 sites of seven such defects in two compositions, r²SCAN's search was repeated with about twice the starts and paths. Two, of F and Cl in an O's place, found lower starts and hadn't ended. Of the others' 14 lowest barriers, eight stayed within 0.05 eV, and six fell, by 3 to 23%, so a lower hop is often missed. Converged again in cells four times as large, in r²SCAN at the lower cutoff, 13 barriers moved by 0.06 eV (root mean square; 4% of their mean), and one of them by about 20%. Another, which moves 26 atoms, didn't converge there. At the same structures, 94 r²SCAN barriers, none of them O₂'s, differed in VASP by 0.05 eV (root mean square; 4% of their mean), and the oxide ion's by 9%. Against the RPA at the same structures, 131 barriers of F, Cl, N₂ and the oxide ion differed by 8% in r²SCAN, 4% in HSE06, 5% in DD-PBE0 and 14% in HISS (root mean squares, over their mean of 1.3 eV). These defects' prefactors weren't tested, and nor was the harmonic approximation.", "lab_check": "We know of no measured barrier or rate that is surely this defect's, so these values are unchecked.", "cell": {"atoms": "In54 Ga18 O108", "side_Å": 13.28, "film's_density_g/cm³": 6.51}, "site": "cell 6, site 107, an O that was chosen beside its cell's widest void", "charges": [{"charge": "0", "start": {"it_is": "a triplet O₂ molecule", "bonds": ["O–O at 1.246 Å"], "its_anions": [{"atom": "O", "its_metals_(and_how_many_O_each_has)": "In at 2.36 Å (5 O)", "Bader_charge_e": -0.19, "spin": 0.76}, {"atom": "O", "its_metals_(and_how_many_O_each_has)": "In at 2.50 Å (5 O)", "Bader_charge_e": -0.2, "spin": 0.72}]}, "other_charges'_lowest_forms,_with_electrons_at_the_conduction_edge": {"−1": {"away_Å": 0.5, "over_this_start,_with_that_move_but_no_barrier_eV": {"r²SCAN": -0.84, "HSE06": -1.34, "DD-PBE0": -1.7, "HISS": -2.21, "HSE06, relaxed": -1.3}}, "−2": {"away_Å": 0.6, "over_this_start,_with_that_move_but_no_barrier_eV": {"r²SCAN": -1.07, "HSE06": -1.62, "DD-PBE0": -2.3, "HISS": -2.8}}}, "search": "12 relaxations at neighbouring places, 18 NEBs and 21 saddles, some of which may be the same", "hops": [{"hop": "O₂ moves to another place", "its_move_Å": 3.55, "saddles_on_the_way": 2, "film's_change": {"furthest_move": "O by 3.65 Å", "move_over_0.5_Å": "5 O", "bonds_broken": "2 In–O", "bonds_made": "2 In–O"}, "saddle": {"its_unstable_mode_moves_most": "O", "bonds": ["O–O at 1.231 Å"], "its_anions": [{"atom": "O", "its_metals_(and_how_many_O_each_has)": "In at 2.45 Å (5 O)", "Bader_charge_e": -0.09, "spin": 0.84}, {"atom": "O", "its_metals_(and_how_many_O_each_has)": "In at 2.55 Å (5 O)", "Bader_charge_e": -0.13, "spin": 0.86}], "moving_O's_metals": "In at 2.55 Å (5 O)", "atoms_within_3.5_Å_of_the_moving_O_xyz": "O 0.00 0.00 0.00; O -0.66 1.04 0.06; O -1.61 -1.10 -1.31; O -1.42 -0.76 1.88; Ga 1.93 1.40 -0.67; O 0.61 1.37 -2.00; In 0.09 0.91 2.39; O 1.73 1.52 1.12; Ga -2.77 -0.82 0.48; In -0.09 -0.42 -2.94; O 2.82 -0.07 -1.29; In -0.70 -2.97 -0.83; O -3.11 1.06 0.38", "imaginary_wavenumber_cm⁻¹": 76}, "end": {"it_is": "a triplet O₂ molecule", "bonds": ["O–O at 1.229 Å"], "its_anions": [{"atom": "O", "its_metals_(and_how_many_O_each_has)": "none", "Bader_charge_e": 0.06, "spin": 1.03}, {"atom": "O", "its_metals_(and_how_many_O_each_has)": "In at 2.50 Å (5 O)", "Bader_charge_e": -0.27, "spin": 0.65}]}, "end_over_the_start_eV": {"r²SCAN": 0.28, "HSE06": 0.12, "DD-PBE0": 0.1, "HISS": -0.02, "HSE06, relaxed": 0.18}, "barrier_eV": {"r²SCAN": 0.95, "HSE06": 0.8, "DD-PBE0": 0.79, "HISS": 0.72, "HSE06, relaxed": 0.86}, "barrier's_range_across_methods": {"eV": 0.22, "percent_of_their_mean": 27}, "zero-point_change_eV": 0.0, "rates": {"100 °C": {"prefactor_THz": 2.7, "log10_of_the_rate_per_second": {"r²SCAN": -0.3, "HSE06": 1.6, "DD-PBE0": 1.7, "HISS": 2.7, "HSE06, relaxed": 0.8}, "range_in_decades": 3.0}, "250 °C": {"prefactor_THz": 2.8, "log10_of_the_rate_per_second": {"r²SCAN": 3.3, "HSE06": 4.7, "DD-PBE0": 4.8, "HISS": 5.5, "HSE06, relaxed": 4.2}, "range_in_decades": 2.2}, "400 °C": {"prefactor_THz": 2.9, "log10_of_the_rate_per_second": {"r²SCAN": 5.4, "HSE06": 6.4, "DD-PBE0": 6.5, "HISS": 7.0, "HSE06, relaxed": 6.0}, "range_in_decades": 1.7}}}], "notes": ["In r²SCAN, HSE06, DD-PBE0, HISS and relaxed HSE06, another charge's lowest form lies under the top of every hop that was found, so it may sooner change its charge in a film that has free electrons. Doing so in place may take more."]}], "note_on_the_runs": "A run of rough relaxations has up to four, with the time of all and the steps of the longest.", "run_times": ["rough r²SCAN relaxations of a search, in our DFT code, 3 runs (182 atoms): 1,007 to 4,070 s each on 8 vCPUs (Intel Xeon).", "rough r²SCAN bands, with their saddles and descents, in our DFT code, 18 runs (182 atoms): 837 to 17,717 s each on 8 vCPUs (AMD EPYC, Intel Xeon).", "r²SCAN saddle search and single point, in our DFT code (182 atoms): 853 s on 16 vCPUs (Intel Xeon).", "single points in HSE06, DD-PBE0, HISS, with the search for lower states, in our DFT code, 2 runs (182 atoms): 164 to 266 s each on one H100.", "HSE06 saddle search and single point, in our DFT code (182 atoms): 105 s on one H100.", "r²SCAN relaxation and single point, in our DFT code (182 atoms): 492 s on 16 vCPUs (Intel Xeon).", "HSE06 relaxation and single point, in our DFT code (182 atoms): 72 s on one H100.", "the whole cell's rough r²SCAN force constants, by finite differences, in our DFT code, 2 runs (182 atoms): 410 to 437 s each on one H100."]}